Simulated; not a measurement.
{"series": "surface segregation, as the crystal changes (dopant: N; face: (110); cover: Cl)", "what_changes": "the crystal", "about": "These values are gathered from the members' own records, and the series may have further members that aren't given here. A pair of members is compared in the methods that have both. The methods disagree on it if two put it in opposite orders, each by more than any stated margin, and it's otherwise too close to tell if one is within that margin. Signs are counted likewise. A percentage is null where the mean size is within the margin. Agreement between methods doesn't show that they're right.", "quantities": [{"quantity": "the segregation energy from a deep layer to the lowest site in the second outermost layer of the atoms that it replaces, with any cover left in place, in eV", "methods_and_checks": ["Plane-wave PAW DFT on slabs in the DFT code, with no zero-point terms. The structures were relaxed with r²SCAN+rVV10, and any other method is a single point on those. This sort of step missed our check against measurements. Against 6 measured segregation enthalpies on Si(001) and Ge(001), r²SCAN+rVV10 was off by 0.29 eV on average (53% of their mean size), and too low in 4. On the same structures the error was 0.30 eV (53%) in HSE06-D3(BJ), 0.26 eV (47%) in rev-vdW-DF2, 0.28 eV (51%) in RPBE. Of 9 differences over 0.3 eV between those cases, r²SCAN+rVV10 had the right sign in 8, and was off by 0.39 eV (72%) on average. The references are all one laboratory's, from growth that may not have reached equilibrium, and no compound was checked. RPBE has no dispersion term, so can put a state that dispersion binds, as it does a large adsorbed molecule, far too high. The methods' agreement is therefore also counted without it. "], "members": [{"member": "Ge", "note": "Its own record lists a doubt. The program warned of one of its states in HSE06-D3(BJ).", "r²SCAN+rVV10": -0.78, "HSE06-D3(BJ)": -0.84, "rev-vdW-DF2": -0.68, "RPBE": -0.64}, {"member": "Si", "note": "Its own record lists a doubt. The program warned of one of its states in HSE06-D3(BJ).", "r²SCAN+rVV10": -0.74, "HSE06-D3(BJ)": -0.71, "rev-vdW-DF2": -0.8, "RPBE": -0.61}], "agreement": {"margin": 0.03, "all methods but RPBE": {"on_each_member's_sign": {"agree": 2, "disagree": 0}, "on_each_pair's_order": {"agree": 0, "disagree": 1}}, "all methods": {"on_each_member's_sign": {"agree": 2, "disagree": 0}, "on_each_pair's_order": {"agree": 0, "disagree": 1}}, "HSE06-D3(BJ) against r²SCAN+rVV10": {"on_each_member's_sign": {"agree": 2, "disagree": 0}, "on_each_pair's_order": {"agree": 1, "disagree": 0}, "mean_difference": -0.015, "mean_absolute_difference_as_percent_of_the_mean_size": 5.9, "mean_absolute_difference_in_changes_between_members_as_percent_of_their_mean_size": 225.0}, "rev-vdW-DF2 against r²SCAN+rVV10": {"on_each_member's_sign": {"agree": 2, "disagree": 0}, "on_each_pair's_order": {"agree": 0, "disagree": 1}, "mean_difference": 0.02, "mean_absolute_difference_as_percent_of_the_mean_size": 10.5, "mean_absolute_difference_in_changes_between_members_as_percent_of_their_mean_size": 400.0}, "RPBE against r²SCAN+rVV10": {"on_each_member's_sign": {"agree": 2, "disagree": 0}, "on_each_pair's_order": {"agree": 0, "disagree": 0, "too_close_to_tell": 1}, "mean_difference": 0.135, "mean_absolute_difference_as_percent_of_the_mean_size": 17.8, "mean_absolute_difference_in_changes_between_members_as_percent_of_their_mean_size": 25.0}}}, {"quantity": "the segregation energy from a deep layer to a bare top site, whose covering atom goes to the gas as half a molecule, in eV", "methods_and_checks": ["Plane-wave PAW DFT on slabs in the DFT code, with no zero-point terms. The structures were relaxed with r²SCAN+rVV10, and any other method is a single point on those. This sort of step missed our check against measurements. Against 6 measured segregation enthalpies on Si(001) and Ge(001), r²SCAN+rVV10 was off by 0.29 eV on average (53% of their mean size), and too low in 4. On the same structures the error was 0.30 eV (53%) in HSE06-D3(BJ), 0.26 eV (47%) in rev-vdW-DF2, 0.28 eV (51%) in RPBE. Of 9 differences over 0.3 eV between those cases, r²SCAN+rVV10 had the right sign in 8, and was off by 0.39 eV (72%) on average. The references are all one laboratory's, from growth that may not have reached equilibrium, and no compound was checked. RPBE has no dispersion term, so can put a state that dispersion binds, as it does a large adsorbed molecule, far too high. The methods' agreement is therefore also counted without it. "], "members": [{"member": "Ge", "note": "Its own record lists a doubt.", "r²SCAN+rVV10": -0.81, "HSE06-D3(BJ)": -1.08, "rev-vdW-DF2": -0.64, "RPBE": -1.43}, {"member": "Si", "note": "Its own record lists a doubt.", "r²SCAN+rVV10": -1.17, "HSE06-D3(BJ)": -1.25, "rev-vdW-DF2": -1.2, "RPBE": -1.83}], "agreement": {"margin": 0.03, "all methods but RPBE": {"on_each_member's_sign": {"agree": 2, "disagree": 0}, "on_each_pair's_order": {"agree": 1, "disagree": 0}}, "all methods": {"on_each_member's_sign": {"agree": 2, "disagree": 0}, "on_each_pair's_order": {"agree": 1, "disagree": 0}}, "HSE06-D3(BJ) against r²SCAN+rVV10": {"on_each_member's_sign": {"agree": 2, "disagree": 0}, "on_each_pair's_order": {"agree": 1, "disagree": 0}, "mean_difference": -0.175, "mean_absolute_difference_as_percent_of_the_mean_size": 17.7, "mean_absolute_difference_in_changes_between_members_as_percent_of_their_mean_size": 52.8}, "rev-vdW-DF2 against r²SCAN+rVV10": {"on_each_member's_sign": {"agree": 2, "disagree": 0}, "on_each_pair's_order": {"agree": 1, "disagree": 0}, "mean_difference": 0.07, "mean_absolute_difference_as_percent_of_the_mean_size": 10.1, "mean_absolute_difference_in_changes_between_members_as_percent_of_their_mean_size": 55.6}, "RPBE against r²SCAN+rVV10": {"on_each_member's_sign": {"agree": 2, "disagree": 0}, "on_each_pair's_order": {"agree": 1, "disagree": 0}, "mean_difference": -0.64, "mean_absolute_difference_as_percent_of_the_mean_size": 64.6, "mean_absolute_difference_in_changes_between_members_as_percent_of_their_mean_size": 11.1}}}]}